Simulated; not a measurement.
{"formula": "PdTaF6", "space_group": "I4/mmm", "property": "orbital make-up of the electronic states", "method": {"name": "r²SCAN, with Löwdin's projections of the states", "program": "our DFT code", "known_error": "In our tests on 61 crystals, our DFT code and VASP agreed within 0.05 eV on a centre and 1 point on a share nine times in ten, but another choice of orbitals often changes a share by 10 to 60% of itself, and typically moves a centre by 0.1 eV, or by 0.3 for an early metal's d and 0.7 for a metal's p."}, "notes": ["Our DFT code projects the states on free atoms' orbitals, made orthogonal by Löwdin's method, and our own script averages over energy, so counts and shares are approximate.", "A shell's centre is the mean energy of the middle 80% of its filled states, over all its element's atoms, and its marks are the means around their 10% and 90% points. Its count includes its share of the bonds, so a formally empty shell has one too.", "What a shell has below the lowest energy that is counted, as in the 2s bands of N, O and F, is left out, so its count can be short.", "Energies are from the valence-band top, and states are counted down to −12 eV. A shell may have gaps between its marks, so its centre is a mean and needn't be a level. Weight in a distant band can pull a mark far out, and the centre too.", "The shares of the highest filled and the lowest empty state are means over any states that are degenerate with them. Those within 0.3 eV can differ, since a flatter band nearby can outweigh that state.", "The rest of the states lies in shells that aren't named, such as most elements' outer s, or in no orbital, as between the atoms. Most metals' empty p shells aren't projected on, so their neighbours' counts and shares take in part of that weight.", "These states are calculated without spin–orbit coupling, which would split Ta 5d.", "The remaining notes are on the crystal's structure and ground state.", "r²SCAN can choose the wrong magnetic order, or give one to a crystal that really has none."], "caution": "The crystal's structure or ground state is in some doubt; see the notes after the results.", "values": {"filled_shells": {"Pd 4d": {"electrons_per_atom": 9.0, "centre_eV": -1.14, "lower_mark_eV": -2.6, "upper_mark_eV": -0.3}, "Ta 5d": {"electrons_per_atom": 2.0, "centre_eV": -7.67, "lower_mark_eV": -8.7, "upper_mark_eV": -6.8}, "F 2p": {"electrons_per_atom": 5.5, "centre_eV": -6.34, "lower_mark_eV": -8.1, "upper_mark_eV": -5.3}}, "shares_within_0.3_eV_of_the_valence_band_top_percent": {"Pd 4d": 93, "F 2p": 4, "Ta 5d": 1, "the rest": 2}, "shares_within_0.3_eV_of_the_conduction_band_bottom_percent": {"Pd 4d": 88, "F 2p": 5, "Ta 5d": 2, "the rest": 6}, "shares_of_the_highest_filled_state_percent": {"Pd 4d": 92, "F 2p": 6, "the rest": 2}, "shares_of_the_lowest_empty_state_percent": {"Pd 4d": 87, "Ta 5d": 4, "F 2p": 1, "the rest": 8}, "other_spins_edge_below_the_valence_band_top_eV": 0.64, "other_spins_edge_above_the_conduction_band_bottom_eV": 1.31, "top_and_bottom_have_opposite_spins": false}, "structure": {"cell": {"a": 6.246, "c": 8.263}, "sites": [["Pd", "2a", 0, 0, 0], ["Ta", "2b", 0, 0, 0.5], ["F", "4e", 0, 0, 0.2676], ["F", "8h", 0.2848, 0.2848, 0]], "relaxed_in": "r²SCAN", "starting_structure": "a calculated one from the Alexandria database"}, "ground_state": {"method": "r²SCAN", "program": "our DFT code", "energy_above_hull_meV_per_atom": 103, "magnetic_order": "ferromagnetic", "kind_of_order_is_decided_in_this_method": false}, "notes_on_the_results": {"notes": ["The remaining notes are on the crystal's structure and ground state.", "The crystal's relaxation began in space group Fm-3m with 8 atoms in the primitive cell, and didn't keep that symmetry.", "The magnetic order is undecided, since the lowest states are too close to rank with confidence.", "The gap depends on the order: in r²SCAN and on the same k-points, another state, with opposed spins and no net moment, has a gap that is 0.06 eV wider.", "Without a U, the gap in r²SCAN of a compound with moments on an open d shell can be several times too narrow."]}, "run_times": {"this_property": ["Our DFT code, r²SCAN single point with density of states (8 atoms, 7×7×7 k-mesh, 13×13×13 k-mesh for the density of states, spin-polarised): 18 s on 16 vCPUs (AMD EPYC)."]}}